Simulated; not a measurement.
{"formula": "C30H28N2O4", "space_group": "P-1", "property": "spin–orbit splittings at the band edges", "method": {"name": "r²SCAN with spin–orbit coupling", "program": "dft", "known_error": "In our tests on 11 semiconductors with no atom heavier than tellurium, r²SCAN's split-off energies were typically 5% under the measured ones (in Carrier and Wei, arXiv:cond-mat/0403409), while its gaps are usually too narrow, and its spin splittings have had only one test against measurement (Sakano et al., arXiv:1205.3005)."}, "notes": ["The bands, and so the gap, were made self-consistent with spin–orbit coupling, with no atom moved.", "The crystal has an inversion, which with time reversal keeps every level twofold, so no band's spins are split.", "Coordinates of k are in the reciprocal axes of the conventional cell.", "The remaining notes are on the crystal's structure and ground state.", "In a crystal of molecules, the gap in r²SCAN+rVV10 was typically 35 to 45% narrower than by G₀W₀ in our tests."], "structure": {"cell": {"a": 5.793, "b": 8.231, "c": 12.756, "alpha": 71.89, "beta": 83.07, "gamma": 80.05}, "sites": [["C", "2i", 0.0108, 0.345, 0.4816], ["C", "2i", 0.1079, 0.6383, 0.4197], ["C", "2i", 0.1152, 0.4764, 0.4041], ["C", "2i", 0.1164, 0.4451, 0.2151], ["C", "2i", 0.1414, 0.8329, 0.2222], ["C", "2i", 0.1577, 0.9516, 0.3763], ["C", "2i", 0.2224, 0.7881, 0.3395], ["C", "2i", 0.2664, 0.3336, 0.0458], ["C", "2i", 0.2884, 0.3587, 0.1462], ["C", "2i", 0.3148, 0.7936, 0.8426], ["C", "2i", 0.3347, 0.8189, 0.9442], ["C", "2i", 0.4559, 0.333, 0.3087], ["C", "2i", 0.459, 0.2434, 0.001], ["C", "2i", 0.4933, 0.2954, 0.2011], ["C", "2i", 0.4911, 0.7415, 0.3365], ["H", "2i", -0.0323, 0.9918, 0.3826], ["H", "2i", 0.0231, 0.2253, 0.4618], ["H", "2i", 0.0498, 0.149, 0.7776], ["H", "2i", 0.108, 0.3812, 0.0021], ["H", "2i", 0.2116, 0.7332, 0.183], ["H", "2i", 0.1558, 0.8418, 0.7993], ["H", "2i", 0.2055, 0.9525, 0.171], ["H", "2i", 0.1876, 0.8883, 0.9812], ["H", "2i", 0.2274, 0.9346, 0.4553], ["H", "2i", 0.2364, 0.0555, 0.3144], ["H", "2i", 0.4299, 0.1468, 0.7168], ["H", "2i", 0.4465, 0.2223, 0.9222], ["H", "2i", 0.4482, 0.2904, 0.5809], ["H", "2i", 0.4445, 0.367, 0.6961], ["O", "2i", 0.083, 0.4861, 0.8031], ["O", "2i", 0.4182, 0.7145, 0.6155], ["N", "2i", 0.2316, 0.433, 0.3085]], "relaxed_in": "r²SCAN+rVV10", "starting_structure": "a measured one from the Crystallography Open Database"}, "values": {"r²SCAN_gap_without_the_coupling_eV": 2.76, "r²SCAN_gap_with_the_coupling_eV": 2.76, "valence_top_at": "Γ", "conduction_bottom_at": "near k = (0.5, 0.42, 0.17)", "valence_spin_splitting_meV": 0, "valence_spin_splitting_coefficient_α_eV_Å": 0, "conduction_spin_splitting_meV": 0, "conduction_spin_splitting_coefficient_α_eV_Å": 0}, "ground_state": {"method": "r²SCAN+rVV10", "program": "dft", "energy_above_hull_meV_per_atom": 161, "magnetic_order": "none"}, "notes_on_the_results": {"notes": ["Without the coupling, neither edge is a threefold level that lies clear of the other bands, so no split-off energy is given."]}, "run_times": {"this_property": ["r²SCAN single point, 2 runs (64 atoms): 21 s (84 k-points) and 27 s (24 k-points) on 16 vCPUs (Intel Xeon).", "r²SCAN single point with band energies, 3 runs (64 atoms, 24 k-points): from 6 s (bands at 15 k-points) to 30 s (bands at 110 k-points) on 16 vCPUs (AMD EPYC), summing to 50 s.", "r²SCAN+SOC single point with band energies (64 atoms, 24 k-points, with a search for the band edges over many further k-points): 27 s on 16 vCPUs (AMD EPYC).", "Together these used 33 vCPU-minutes."]}}